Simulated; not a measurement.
{"formula": "ScVFe", "space_group": "Imma", "property": "magnetocrystalline anisotropy and orbital moments", "method": {"name": "r²SCAN with spin–orbit coupling, in the projected form, by second variation, summed by tetrahedra, without the spins' canting", "program": "dft", "known_error": "On 20 ferromagnetic metals in our tests, given their measured structures and orders, it had the measured easy direction for 16 and the anisotropy constant within a factor of two for 10, but another order can reverse its sign. r²SCAN has no unique form for spins that can tilt. On 60 random magnets with small cells, in the DFT code but with smearing, older PAW data and coarser k-meshes, the spin–orbit part in its multicollinear form, which we trust less, differed from the projected form's by a median of 21%, and had the other sign for 6."}, "notes": ["In the calculated order, spins are opposed in all of the Fe–V pairs at 2.55 Å and in none of the V–V pairs at 2.57 Å. The real crystal's pattern can be another.", "The anisotropy is for 0 K, and includes the dipolar energy. We haven't tested the orbital moments against measurements.", "The remaining notes are on the crystal's structure and ground state.", "r²SCAN puts the magnetic metals Cr, Fe and Co too low in energy beside many of their compounds, so one that has been made can seem unstable, most of all where that element is among its competing phases.", "r²SCAN can give a metal moments that are too large, or that the real one lacks, and can choose the wrong order."], "caution": "Some of these results are doubtful; see the notes after them.", "structure": {"cell": {"a": 5.142, "b": 5.183, "c": 7.148}, "sites": [["Sc", "4e", 0, 0.25, 0.628], ["V", "4c", 0.25, 0.25, 0.25], ["Fe", "4a", 0, 0, 0]], "relaxed_in": "r²SCAN", "starting_structure": "a calculated one from the Alexandria database"}, "values": {"anisotropy_constant_MJ_per_m3": 0.18, "anisotropy_energy_meV_per_magnetic_atom": 0.026, "easy_axis": "a", "hard_axis": "b", "direction_is_clear_of_the_k_point_error": true, "orbital_moments_μB": {"spins along a": {"Sc": -0.003, "V": -0.019, "Fe": 0.048}, "spins along c": {"Sc": -0.003, "V": -0.017, "Fe": 0.048}}}, "ground_state": {"method": "r²SCAN", "program": "dft", "energy_above_hull_meV_per_atom": 39, "magnetic_order": "ferrimagnetic"}, "notes_on_the_results": {"notes": ["Spin–orbit coupling is added to the collinear state by second variation. In r²SCAN the spin moments within atomic spheres are Sc 0.36, V 1.38, Fe −2.40 μB. The magnetic atoms are taken to be those of V and Fe.", "The easiest direction is a. Spins along c cost 0.0261 meV per magnetic atom more, and along b, the hardest, 0.0678. The barrier between the first two is K = 0.176 MJ/m³, to within about 0.006 from the k-points and how they are summed.", "In meV per magnetic atom, the energy along c less that along a is made of +0.0070 from spin–orbit coupling in second variation with smearing, −0.0001 from removing the smearing and +0.0192 from the dipolar fields between the atoms (without a sample's shape). Half the change in each element's spin–orbit energy is Sc +0.0028, V −0.0149, Fe +0.0187. That splits what two elements cause together equally between them, and would add up to the first part if second order were exact.", "Orbital moments are means over a site's atoms, projected on orthogonalised (Löwdin) atomic orbitals, in second variation, and positive where parallel to the atom's spin.", "The elements' parts nearly cancel, so second variation may be far off a self-consistent result.", "The dipolar part is summed over the spin density of the run without spin–orbit coupling. It leaves out each atom's field on itself, taking an atom to be all the points that lie nearest to it. With touching spheres as the atoms, it would be +0.0183 meV per magnetic atom, in place of +0.0192.", "In its projected form, r²SCAN sees the spin density only along the direction that is being tested, so a tilt of the spins away from that direction has no exchange field. Symmetry lets the spins cant when they lie along some of these directions. The projected form leaves out the energy of that canting, which can exceed the whole anisotropy, and reverse its sign.", "The finest k-mesh has 3,456 points. The directions' energies are summed on it by tetrahedra, which have no smearing but converge more slowly with the k-mesh. The density, the spin and orbital moments and the elements' shares have a Gaussian smearing of 0.1 eV. The PAW data and the cutoff, of 561 eV, are the defaults of the DFT code."]}, "run_times": {"this_property": ["r²SCAN single point (6 atoms, 432 k-points, spin-polarised): 19 s on 4 vCPUs (Intel Xeon).", "NumPy and SciPy, dipolar sum over the spin density: 3 s on 4 vCPUs (Intel Xeon).", "r²SCAN single point with force-theorem magnetic anisotropy, continued from the converged state (6 atoms, 432 k-points, 3,456-point k-mesh for the non-self-consistent bands, spin-polarised): 2.7 min on 4 vCPUs (Intel Xeon).", "Together these used 12 vCPU-minutes."]}}